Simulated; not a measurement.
{"formula": "LuC2", "space_group": "I4/mmm", "property": "relaxed structure and ground state", "method": {"name": "revPBE+D3", "program": "dft", "in_general": "The crystal is relaxed with density functional theory in a plane-wave PAW code, using revPBE+D3, with spin. That is revPBE, a GGA functional, with the D3(BJ) correction for dispersion forces. DFT starts from a learned potential's guess (PET-MAD or PET-OMat) where that lies near the starting structure, and from the starting structure too where the guess goes far. A few collinear magnetic orders are tried wherever a moment survives, and the relaxation keeps the starting symmetry unless such an order lowers it. All this is at 0 K, for perfectly ordered crystals, without zero-point energy, spin–orbit coupling or a Hubbard U."}, "values": {"volume_Å3_per_atom": 12.46, "density_g_per_cm3": 8.84, "formation_energy_eV_per_atom": -0.186, "band_gap_eV": 0.0, "magnetic_order": "none"}, "structure": {"cell": {"a": 3.527, "c": 6.01}, "sites": [["Lu", "2a", 0, 0, 0], ["C", "4e", 0, 0, 0.3912]], "relaxed_in": "revPBE+D3", "starting_structure": "a calculated one from the Materials Project", "before_relaxation": {"space_group": "I4/mmm", "cell": {"a": 3.566, "c": 6.058}, "sites": [["Lu", "2a", 0, 0, 0], ["C", "4e", 0, 0, 0.3921]]}}, "notes_on_the_results": {"notes": ["Relaxed LuC₂: space group I4/mmm, 3 atoms in the primitive cell, 12.46 Å³ per atom, 8.84 g/cm³", "Neighbours: Lu has 10 C (2 at 2.35 and 8 at 2.58 Å) and 4 Lu at 3.53 Å. C has 1 C at 1.31 Å and 5 Lu (1 at 2.35 and 4 at 2.58 Å).", "Formation energy: −0.186 eV per atom, from hcp Lu (space group P6_3/mmc) and graphite (space group P6_3/mmc).", "Magnetism: no moments. No lower state came from starting with parallel spins.", "Band gap (revPBE+D3): none, so it is a metal. The density of states at the Fermi level, averaged over about 0.1 eV, is 0.23 per eV per atom."]}, "run_times": {"this_calculation": ["revPBE+D3 single point, 4 runs (3 atoms): from 3 s (245 k-points, spin-polarised) to 4 s (800 k-points, spin-polarised, light settings) on 4 vCPUs (AMD EPYC), summing to 13 s.", "revPBE+D3 relaxation, 2 runs (3 atoms): 7 s (972 k-points, 5 steps) and 11 s (5,488 k-points, 6 steps) on 4 vCPUs (AMD EPYC).", "revPBE+D3 single point with band energies (3 atoms, 1,152 k-points, bands at 463 k-points): 7 s on 4 vCPUs (AMD EPYC).", "s-dftd3, D3 dispersion energies at several volumes (3 atoms): 2 s on 4 vCPUs (AMD EPYC).", "Together these used 2.7 vCPU-minutes."]}}